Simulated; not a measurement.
{"formula": "MgNb2O4", "space_group": "Pbcm", "property": "spin–orbit splittings at the band edges", "method": {"name": "r²SCAN with spin–orbit coupling", "program": "dft", "known_error": "In our tests on 11 semiconductors with no atom heavier than tellurium, r²SCAN's split-off energies were typically 5% under the measured ones (in Carrier and Wei, arXiv:cond-mat/0403409), while its gaps are usually too narrow, and its spin splittings have had only one test against measurement (Sakano et al., arXiv:1205.3005)."}, "notes": ["The bands, and so the gap, were made self-consistent with spin–orbit coupling, with no atom moved.", "The crystal has an inversion, which with time reversal keeps every level twofold, so no band's spins are split.", "Coordinates of k are in the reciprocal axes of the conventional cell.", "The remaining notes are on the crystal's structure and ground state.", "The crystal lies 37 meV per atom above another structure of this formula, one from our own calculations in space group Pnnm.", "The gap in r²SCAN is typically 20 to 30% too narrow, by our tests."], "structure": {"cell": {"a": 4.997, "b": 11.007, "c": 5.773}, "sites": [["Mg", "4d", 0.1876, 0.0034, 0.25], ["Nb", "4c", 0.344, 0.25, 0], ["Nb", "4d", 0.1603, 0.7443, 0.25], ["O", "4d", 0.477, 0.866, 0.25], ["O", "4d", 0.4948, 0.1298, 0.25], ["O", "8e", 0.0082, 0.1267, 0.5032]], "relaxed_in": "r²SCAN", "starting_structure": "a guess, made by putting other elements into another crystal's structure, and relaxing or resizing it with learned potentials"}, "values": {"r²SCAN_gap_without_the_coupling_eV": 1.49, "r²SCAN_gap_with_the_coupling_eV": 1.48, "valence_top_at": "Γ", "conduction_bottom_at": "near k = (0, 0, 0.38)", "valence_spin_splitting_meV": 0, "valence_spin_splitting_coefficient_α_eV_Å": 0, "conduction_spin_splitting_meV": 0, "conduction_spin_splitting_coefficient_α_eV_Å": 0}, "ground_state": {"method": "r²SCAN", "program": "dft", "energy_above_hull_meV_per_atom": 37, "magnetic_order": "none"}, "notes_on_the_results": {"notes": ["Without the coupling, neither edge is a threefold level that lies clear of the other bands, so no split-off energy is given."]}, "run_times": {"this_property": ["r²SCAN+SOC single point with band energies (28 atoms, 36 k-points, with a search for the band edges over many further k-points): 24 s on 16 vCPUs (AMD EPYC)."]}}